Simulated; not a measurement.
{"formula": "Cu2CoBr5", "space_group": "Cm", "property": "orbital make-up of the electronic states", "method": {"name": "r²SCAN+U+rVV10 (U = 2.3 eV on Co), with Löwdin's projections of the states", "program": "our DFT code", "known_error": "In our tests on eleven compounds of Cr to Ni, VASP's U, which acts on other orbitals than our DFT code's, gave the d states 1 to 9 points more of the valence edge, in one made the lowest empty state another band's, and moved the d states' centre up by up to 0.4 eV and the anion's p down by up to 0.6 in the five where those were compared, while another choice of orbitals often changes a share by 10 to 60% of itself."}, "notes": ["Our DFT code projects the states on free atoms' orbitals, made orthogonal by Löwdin's method, and our own script averages over energy, so counts and shares are approximate.", "A shell's centre is the mean energy of the middle 80% of its filled states, over all its element's atoms, and its marks are the means around their 10% and 90% points. Its count includes its share of the bonds, so a formally empty shell has one too.", "Energies are from the Fermi level, and states are counted down to −12 eV, or −17 for Br 4p. A shell may have gaps between its marks, so its centre is a mean and needn't be a level. Weight in a distant band can pull a mark far out, and the centre too.", "The U lowers the filled states of the shell that it acts on and raises the empty ones, so these figures depend on its size.", "Densities of states are of both spins, and are converged to about 5%, except beside narrow peaks and in dips. Those at the Fermi level are averaged over about 0.1 eV, so beside a steep edge they take in its tail.", "The rest of the states lies in shells that aren't named, such as most elements' outer s, or in no orbital, as between the atoms. Most metals' empty p shells aren't projected on, so their neighbours' counts and shares take in part of that weight.", "These states are calculated without spin–orbit coupling, which would split Br 4p.", "The remaining notes are on the crystal's structure and ground state.", "r²SCAN binds monovalent Cu in halides too weakly against divalent Cu and the metal, by 0.3 to 0.5 eV for each Cu atom in our tests against measurement. So it makes the real CuCl, CuBr and CuI unstable, and halides with less Cu too stable.", "r²SCAN+U+rVV10 can choose the wrong magnetic order, or give one to a crystal that really has none."], "caution": "The crystal's structure or ground state is in some doubt; see the notes after the results.", "values": {"filled_shells": {"Cu 3d": {"electrons_per_atom": 9.6, "centre_eV": -1.79, "lower_mark_eV": -3.6, "upper_mark_eV": -0.7}, "Co 3d": {"electrons_per_atom": 7.3, "centre_eV": -4.25, "lower_mark_eV": -5.9, "upper_mark_eV": -2.0}, "Br 4p": {"electrons_per_atom": 5.5, "centre_eV": -2.99, "lower_mark_eV": -5.0, "upper_mark_eV": -0.9}}, "states_at_the_fermi_level_per_eV_per_atom": 0.37, "mean_states_per_eV_per_atom_in_ranges_from_the_fermi_level": {"−1.5 to 0 eV": 1.19, "−0.3 to 0 eV": 0.35, "0 to 0.3 eV": 0.41, "0 to 1.5 eV": 0.082}, "shares_at_the_fermi_level_percent": {"Cu 3d": 52, "Br 4p": 44, "Co 3d": 1, "the rest": 3}, "states_at_the_fermi_level_per_eV_per_atom_of_its_element": {"Cu 3d": 0.77, "Co 3d": 0.023, "Br 4p": 0.26}}, "structure": {"cell": {"a": 11.485, "b": 7.378, "c": 6.274, "beta": 120.05}, "sites": [["Cu", "4b", 0, 0.3086, 0], ["Co", "2a", -0.0727, 0, 0.4125], ["Br", "2a", -0.0549, 0, 0.8196], ["Br", "2a", 0.3485, 0, 0.6844], ["Br", "2a", 0.7012, 0, 0.06], ["Br", "4b", 0.0455, 0.2641, 0.4081]], "relaxed_in": "r²SCAN+U+rVV10 (U = 2.3 eV on Co)", "starting_structure": "a calculated one from the Alexandria database"}, "ground_state": {"method": "r²SCAN+U+rVV10", "program": "our DFT code", "energy_above_hull_meV_per_atom": 105, "magnetic_order": "ferrimagnetic", "kind_of_order_is_decided_in_this_method": false}, "notes_on_the_results": {"notes": ["Within 1.5 eV of the Fermi level the density of states, per eV and atom and averaged over about 0.1 eV, is highest (1.97) at the lower end of that range. Within 1.5 eV of the Fermi level it is lowest (0.000) at +1.10 eV.", "The remaining notes are on the crystal's structure and ground state.", "The crystal's relaxation moved far from the starting structure.", "The crystal's strongest bonds, judged by their lengths, formed layers before its relaxation, and now form a three-dimensional network.", "The magnetic order is undecided, since the lowest states are too close to rank with confidence.", "The electrons with a U may settle in several states, and this is the lowest that a search found in this cell.", "The crystal comes out as a metal with its U, which suits insulators: a U favours moments, and an order of charges or orbitals that would open a gap can be missed."]}, "run_times": {"this_property": ["Our DFT code, r²SCAN+U+rVV10 single point with density of states (8 atoms, 252 k-points, 1,452-point k-mesh for the density of states, spin-polarised): 72 s on 16 vCPUs (AMD EPYC)."]}}